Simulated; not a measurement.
{"formula": "NbPd6In", "space_group": "P4/mmm", "property": "plasma frequency and Fermi velocity", "method": {"name": "r²SCAN", "program": "The DFT code and BoltzTraP2 26.3.1", "known_error": "In our tests on 28 metals, its plasma frequencies missed the measured ones by 13% in the median and were mostly too high, most of all in the magnets Fe and FeSn, at 1.7 and 2.6 times the measured."}, "notes": ["BoltzTraP2 interpolated the bands from 165 irreducible k-points. The sums over the Fermi surface are at 300 K, without spin–orbit coupling. The plasma frequency is Drude's, unscreened. All electrons are taken to have one mean free path λ, which isn't calculated. Correlations that make electrons heavier are left out."], "values": {"plasma_frequency_eV": 2.29, "rms_fermi_velocity_1e5_m_per_s": 4.66, "resistivity_times_mean_free_path_1e-16_ohm_m2": 49.2, "lowest_plasma_frequency_eV": 2.24, "highest_plasma_frequency_eV": 2.39, "resistivity_times_mean_free_path_along_best_axis_1e-16_ohm_m2": 45.8, "resistivity_times_mean_free_path_along_worst_axis_1e-16_ohm_m2": 51.1}, "structure": {"cell": {"a": 3.962, "c": 7.949}, "sites": [["Nb", "1a", 0, 0, 0], ["Pd", "1c", 0.5, 0.5, 0], ["Pd", "1d", 0.5, 0.5, 0.5], ["Pd", "4i", 0, 0.5, 0.2392], ["In", "1b", 0, 0, 0.5]], "relaxed_in": "r²SCAN", "starting_structure": "a calculated one from the Open Quantum Materials Database"}, "ground_state": {"method": "r²SCAN", "program": "dft", "energy_above_hull_meV_per_atom": 0, "magnetic_order": "none"}, "notes_on_the_results": {"notes": ["The plasma frequency is 2.24 eV in the ab plane and 2.39 along c, with a root mean square of 2.29. On their own k-mesh, these sums have 0.14 states per eV and atom at the Fermi level.", "The resistivity times λ is 51.1 × 10⁻¹⁶ Ω m² in the ab plane and 45.8 along c, with a harmonic mean of 49.2."]}, "run_times": {"this_property": ["r²SCAN single point with band energies, 2 runs (8 atoms, 384 k-points): 16 s (bands at 72 k-points) and 18 s (bands at 165 k-points) on 4 vCPUs (AMD EPYC).", "r²SCAN single point with band energies (8 atoms, 384 k-points, bands at 320 k-points): 13 s on 16 vCPUs (AMD EPYC).", "BoltzTraP2, band interpolation and Boltzmann transport, 2 runs (8 atoms, 4 bands): 5 s (72 irreducible k-points) and 5 s (165 irreducible k-points) on 4 vCPUs (AMD EPYC).", "Together these used 6.4 vCPU-minutes."]}}